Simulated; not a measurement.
{"formula": "FeP4", "space_group": "P2_1/c", "property": "the gap in a hybrid made for molecules, with unscreened exchange at long range", "method": {"name": "a long-range corrected hybrid, starting from the crystal as relaxed in r²SCAN", "program": "dft", "settings": {"hybrid": "CAM-B3LYP"}, "run_in": "CAM-B3LYP", "as_run": ["The DFT code calculated the crystal as relaxed in r²SCAN, with no atom moved, in CAM-B3LYP, which has 19% exact exchange at short range and 65% at long range, with parameters fitted to molecules."], "in_general": "CAM-B3LYP (Yanai et al., 2004) and LC-ωPBE (Vydrov and Scuseria, 2006) lack a crystal's screening. Spin–orbit coupling and zero-point motion are left out. Allowing for those, in our tests CAM-B3LYP's gaps were 1 to 3 eV too wide in semiconductors and main-group oxides, and LC-ωPBE's 4 to 5, reaching 5 and 7 with partly filled d shells. CAM-B3LYP was within about 1 eV in alkali halides and alkaline-earth fluorides. The DFT code gives the levels and the moments. Our own scripts find the band edges, taking levels between the k-mesh's points from a like hybrid of shorter range.", "caveats": ["If this gap lies between the filled and the empty d levels of Fe, a hybrid may overstate it, since in pyrite HSE06 sets such levels over 1 eV farther apart than GW does (Zhang and Jiang, 2021, Front. Chem. 9, 747972)."]}, "notes": ["The DFT code calculated the crystal as relaxed in r²SCAN, with no atom moved, in CAM-B3LYP, which has 19% exact exchange at short range and 65% at long range, with parameters fitted to molecules."], "structure": {"cell": {"a": 4.615, "b": 13.641, "c": 6.997, "beta": 101.57}, "sites": [["Fe", "2a", 0, 0, 0], ["Fe", "4e", 0.1426, 0.1695, 0.3812], ["P", "4e", 0.0725, 0.7249, 0.8644], ["P", "4e", 0.1961, 0.5535, 0.2506], ["P", "4e", 0.2636, 0.6129, 0.6953], ["P", "4e", 0.3455, 0.1072, 0.1465], ["P", "4e", 0.3686, 0.056, 0.5706], ["P", "4e", 0.4927, 0.2195, 0.9686]], "relaxed_in": "r²SCAN", "starting_structure": "a calculated one from the Materials Project"}, "values": {"band_gap_by_CAM-B3LYP_in_eV": 4.82}, "notes_on_the_results": {"notes": ["Band gap (CAM-B3LYP): 4.82 eV, indirect, from the zone-boundary point k = (0.5, 0, 0) to a point near k = (0.22, 0, −0.28). The least direct gap is 4.85 eV, at the zone-boundary point k = (0.5, 0, 0). If this gap lies between the filled and the empty d levels of Fe, a hybrid may overstate it, since in pyrite HSE06 sets such levels over 1 eV farther apart than GW does (Zhang and Jiang, 2021, Front. Chem. 9, 747972). r²SCAN's own gap is 1.23 eV, from a point near k = (0.18, 0, −0.43) to a point near k = (0.22, 0, −0.28), and its least direct gap is 1.26 eV. Here k is in the reciprocal axes of the conventional cell."]}, "run_times": {"this_calculation": ["CAM-B3LYP single point (30 atoms, 36 k-points): 3.6 min on 32 vCPUs (AMD EPYC).", "The DFT code, double-range-separated hybrid single point with band energies (30 atoms, 36 k-points, bands at 9 k-points): 6.1 min on 32 vCPUs (AMD EPYC).", "Together these used 5.2 vCPU-hours."]}}